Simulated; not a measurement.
{"formula": "Ag3NbTe2S2", "space_group": "Cmm2", "property": "dielectric response", "method": {"name": "r²SCAN perturbation theory for the field, and r²SCAN+rVV10 finite displacements for the vibrations, at 0 K", "program": "dft", "known_error": "In our tests against measurements, in r²SCAN, electronic permittivities over 5, in transition metals' compounds, were typically 16% too high (12 crystals), and static ones under 20 in those compounds were 13% off (10, mostly measured at room temperature)."}, "notes": ["In our tests on crystals that have gaps under 1.5 eV and no Pb or Bi, the electronic permittivity was up to 40% off.", "The indices and the reflectance, at normal incidence, hold well below the gap and above the vibrations, and the polarisability is by Clausius and Mossotti's relation. A single permittivity is a mean over directions, and the single index and the reflectance follow from the mean electronic permittivity. The principal indices are listed lowest first, and the birefringence is their spread.", "Tensors have x along a and y in the plane of a and b, and a Born tensor is that of the atom at its site's listed position, with a row for each direction of the field. An element's sites are numbered in the structure's order.", "The listed frequencies are harmonic, at Γ and transverse, with each degenerate set given once. Stability away from Γ wasn't calculated.", "The static permittivity is for a cell that keeps its shape, so it leaves out any part from a piezoelectric strain.", "The values leave out spin–orbit coupling.", "The remaining notes are on the crystal's structure and ground state.", "r²SCAN+rVV10 puts Cu's and Ag's filled d levels too high, so such a compound's gap is typically 0.6 to 1.1 eV too narrow, and can close."], "values": {"static_permittivity": 6.54, "electronic_permittivity": 6.12, "ionic_permittivity": 0.42, "refractive_index": 2.47, "principal_refractive_indices": [2.395, 2.46, 2.562], "birefringence": 0.167, "reflectance_below_the_gap": 0.18, "electronic_polarisability_Å3_per_formula_unit": 35.0, "static_permittivity_tensor": [[6.94, 0, 0], [0, 6.56, 0], [0, 0, 6.12]], "electronic_permittivity_tensor": [[6.56, 0, 0], [0, 6.05, 0], [0, 0, 5.74]], "born_charges_e": [{"site": "Ag1", "mean": 0.39, "tensor": [[0.45, 0, 0], [0, 0.36, 0], [0, 0, 0.36]]}, {"site": "Ag2", "mean": 0.4, "tensor": [[0.31, -0.05, 0], [-0.04, 0.47, 0], [0, 0, 0.41]]}, {"site": "Nb", "mean": 1.73, "tensor": [[1.57, 0, 0], [0, 1.89, 0], [0, 0, 1.73]]}, {"site": "Te", "mean": -0.53, "tensor": [[-1.04, 0, -0.73], [0, -0.11, 0], [-0.69, 0, -0.44]]}, {"site": "S", "mean": -0.93, "tensor": [[-0.27, 0, 0], [0, -1.49, 0.83], [0, 0.79, -1.02]]}], "infrared_active_frequencies_cm-1": [36, 41, 95, 101, 101, 116, 116, 125, 145, 146, 150, 205, 225, 234, 264, 269, 390, 390], "permittivity_that_each_adds": [0.02, 0.01, 0.03, 0.01, 0.0, 0.04, 0.02, 0.06, 0.0, 0.0, 0.0, 0.0, 0.03, 0.0, 0.03, 0.01, 0.1, 0.06], "other_optical_frequencies_cm-1": [40, 136, 249], "highest_polar_longitudinal_frequency_cm-1": 399}, "structure": {"cell": {"a": 8.4, "b": 9.036, "c": 6.126}, "sites": [["Ag", "2a", 0, 0, 0], ["Ag", "4c", 0.25, 0.25, 0.4954], ["Nb", "2a", 0, 0, 0.4981], ["Te", "4d", 0.267, 0, 0.7504], ["S", "4e", 0, 0.2091, 0.2779]], "relaxed_in": "r²SCAN+rVV10", "starting_structure": "a calculated one from the Open Quantum Materials Database"}, "ground_state": {"method": "r²SCAN+rVV10", "program": "dft", "energy_above_hull_meV_per_atom": 137, "magnetic_order": "none"}, "notes_on_the_results": {"notes": ["Of the 0.42 that the ions add to the mean permittivity, 0.10 comes from the vibration at 390 cm⁻¹ (kinetic energy 66% S and 33% Nb), 0.06 from that at 390 cm⁻¹ (80% S and 19% Nb) and 0.06 from that at 125 cm⁻¹ (43% Ag, 35% Nb and 22% S). The polar vibrations' mean frequency, weighted by what each adds and taken over inverse squares, is 137 cm⁻¹. That leaves out those under 41 cm⁻¹, which together add only 0.02.", "The lowest optical vibration's kinetic energy is 61% Ag and 35% Te, and the highest one's 80% S and 19% Nb."]}, "run_times": {"this_property": ["r²SCAN+rVV10 finite-difference Γ-point phonons with their ground state (8 atoms, 105 k-points): 1.8 min on 16 vCPUs (Intel Xeon).", "r²SCAN DFPT permittivity and Born charges with their ground state (8 atoms, 105 k-points, further k-points of its own for the field's response): 25 s on 16 vCPUs (AMD EPYC).", "Together these used 35 vCPU-minutes."]}}